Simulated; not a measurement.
{"formula": "PbS", "space_group": "P6_3mc", "property": "lattice thermal conductivity", "of": {"temperature_K": 300}, "method": {"name": "the phonons' Boltzmann equation with three-phonon, four-phonon and isotope scattering, and wave-like tunnelling between branches, on forces from r²SCAN+rVV10", "program": "The DFT code, phono3py 4.13 and FourPhonon 1.3, with our own scripts for the force constants", "known_error": "In our test of r²SCAN near 300 K on 7 crystals with such strongly damped phonons, it was typically a factor of 1.4 from the measured value, and mostly too low."}, "notes": ["The conductivity is a mean over directions, for the perfect lattice as it is at 0 K, whether or not that survives to this temperature.", "The force constants were fitted to the forces in 108 randomly displaced supercells, with Born charges found by perturbation theory with r²SCAN.", "The strongest bonds set the cubic forces' share, which says little of a loosely held atom.", "The carriers' medians are weighted by the heat that each mode carries, and that of the free path needn't be the product of the other two. These medians follow whichever modes still carry the heat, so more scattering can raise them.", "Branches are counted from the lowest at each wavevector.", "The phonons' mesh has 3,971 wavevectors, and a listed mode's share of the heat is that of all its equivalent wavevectors together. The modes nearest Γ also stand for the longer waves that the mesh misses, so their shares, and those of the lowest frequencies, depend on the mesh. The four-phonon rates are sampled at random, so the lifetime and share of a mode that is scattered mostly that way can be far off.", "Tunnelling between branches is in the conductivity, and is left out of the shares of the heat and of the medians.", "Wavevectors q are in the reciprocal axes of the conventional cell.", "The vibrations are calculated without spin–orbit coupling, which can shift them with such heavy atoms.", "The remaining notes are on the crystal's structure and ground state.", "The ground state's two gaps alone don't show whether spin–orbit coupling has inverted the bands.", "Without spin–orbit coupling, the gap in r²SCAN+rVV10 of a compound of Pb, Bi or Po can be far wider than the real one, as it is in PbTe and Bi₂Te₃.", "With spin–orbit coupling a gap in r²SCAN+rVV10 is usually too narrow, unless the bands are inverted, so it needn't be nearer the real one than the gap without."], "caution": "Some of these results are doubtful; see the notes after them.", "values": {"conductivity_W_per_m_K": 1.7, "conductivity_by_axis_W_per_m_K": {"a": 1.5, "b": 1.5, "c": 2.0}, "isotopically_pure_conductivity_W_per_m_K": 1.7, "conductivity_in_100_nm_grains_W_per_m_K": 1.4, "conductivity_by_axis_within_one_100_nm_grain_W_per_m_K": {"a": 1.2, "b": 1.2, "c": 1.8}, "frequency_below_which_heat_is_carried_in_100_nm_grains_cm-1": {"50%": 48, "90%": 155}, "percent_of_heat_by_the_lowest_three_branches_in_100_nm_grains": 48, "lattice_thermal_diffusivity_mm2_per_s": 1.1, "isochoric_heat_capacity_MJ_per_m3_K": 1.49, "heat_carriers": {"median_free_path_nm": 4.4, "median_speed_km_per_s": 1.5, "median_lifetime_ps": 3.7, "percent_of_heat_capacity_that_carries_half_the_heat": 7.8}, "frequency_below_which_heat_is_carried_cm-1": {"50%": 44, "90%": 147}, "percent_of_heat_by_frequency_cm-1": {"0 to 20": 18, "20 to 40": 24, "40 to 60": 27, "60 to 80": 7, "80 to 100": 3, "100 to 120": 3, "120 to 140": 6, "140 to 160": 4, "160 to 180": 3, "over 180": 5}, "percent_of_heat_by_branch": {"1": 21, "2": 17, "3": 17, "4": 8, "5": 13, "6": 5, "7 to 12": 21}, "modes_that_carry_the_most_heat": [{"branch": 3, "at": "q = (1/19, 0, 0)", "equivalent_wavevectors": 6, "frequency_cm-1": 15, "speed_km_per_s": 3.0, "lifetime_ps": 57, "percent_of_heat": 3.9}, {"branch": 1, "at": "q = (1/19, 0, 0)", "equivalent_wavevectors": 6, "frequency_cm-1": 7, "speed_km_per_s": 1.4, "lifetime_ps": 200, "percent_of_heat": 3.2}, {"branch": 3, "at": "q = (1/19, 0, 1/11)", "equivalent_wavevectors": 12, "frequency_cm-1": 23, "speed_km_per_s": 3.5, "lifetime_ps": 12, "percent_of_heat": 1.8}, {"branch": 2, "at": "q = (1/19, 0, 1/11)", "equivalent_wavevectors": 12, "frequency_cm-1": 11, "speed_km_per_s": 1.6, "lifetime_ps": 46, "percent_of_heat": 1.6}, {"branch": 1, "at": "q = (1/19, 0, 1/11)", "equivalent_wavevectors": 12, "frequency_cm-1": 10, "speed_km_per_s": 1.5, "lifetime_ps": 43, "percent_of_heat": 1.3}, {"branch": 3, "at": "q = (0, 0, 1/11)", "equivalent_wavevectors": 2, "frequency_cm-1": 16, "speed_km_per_s": 3.8, "lifetime_ps": 38, "percent_of_heat": 1.2}, {"branch": 5, "at": "q = (2/19, 1/19, 1/11)", "equivalent_wavevectors": 24, "frequency_cm-1": 41, "speed_km_per_s": 2.5, "lifetime_ps": 6.9, "percent_of_heat": 0.8}, {"branch": 5, "at": "q = (1/19, 0, 2/11)", "equivalent_wavevectors": 12, "frequency_cm-1": 35, "speed_km_per_s": 3.3, "lifetime_ps": 6.5, "percent_of_heat": 0.7}], "heat_capacity_weighted_anharmonic_linewidth_percent_of_frequency": 7.4, "cubic_forces_at_classical_thermal_displacements_percent_of_harmonic": 24, "four_phonon_percent_of_heat_carrying_phonons_scattering": 15, "tunnelling_percent_of_conductivity": 14}, "measured": ["Measured on PbS (Fm-3m): thermal conductivity 2.3 W/(m K) (polycrystal, 295 K, laser flash).", "Measured on PbS (Fm-3m): thermal conductivity 0.024 W/(cm K) (300 K).", "Measured on PbS (galena, Fm-3m): thermal conductivity 2.28 W/(m K) (polycrystal, 298 K).", "Measured on PbS (Fm-3m): thermal conductivity 2.3 W/(m K) (300 K).", "Measured on PbS (Fm-3m): thermal conductivity 2.48 W/(m K) (300 K, steady-state longitudinal heat flow)."], "structure": {"cell": {"a": 4.085, "c": 7.473}, "sites": [["Pb", "2a", 0, 0, 0], ["S", "2b", "1/3", "2/3", 0.2136]], "relaxed_in": "r²SCAN+rVV10", "starting_structure": "a calculated one from the Open Quantum Materials Database"}, "ground_state": {"method": "r²SCAN+rVV10", "program": "dft", "energy_above_hull_meV_per_atom": 65, "magnetic_order": "none"}, "notes_on_the_results": {"notes": ["The conductivity would be 16% higher without four-phonon scattering, and 1% lower in the relaxation-time approximation.", "Our own correction for the longest sound waves, which phono3py's mesh samples poorly, gives 5% of the conductivity.", "The grains' walls are taken to scatter every phonon. The conductivity in grains includes 0.23 W/(m K) of tunnelling, which was calculated again with the walls' scattering added to the modes' widths. The values by axis within one grain include tunnelling.", "Tunnelling isn't calculated again for the mean values without four-phonon scattering and with one isotope of each element, but is held at 0.23 W/(m K).", "By the fitted force constants, the lowest optical mode at Γ is 32 cm⁻¹, moving the atoms mostly perpendicular to c, with 98% of its kinetic energy on Pb; and the lowest mode of the waves that double the cell, at M, is 16 cm⁻¹, moving the atoms mostly along c, with 73% of its kinetic energy on Pb and 27% on S. Under 40 cm⁻¹ the fit can be off by tens of cm⁻¹, and can hide a weak instability. A mode can be low because its atoms are heavy, so these shares needn't show which atom is held most loosely.", "At 300 K its phonons are strongly damped. Heat then also shifts their frequencies, which is left out, and can change the value by a third or more.", "A separate calculation of its harmonic spectrum, by frozen waves, found no imaginary mode at its own wavevectors.", "The remaining notes are on the crystal's structure and ground state.", "The crystal lies 65 meV per atom above another structure of this formula, a measured one (COD 9013402) in space group Fm-3m."]}, "run_times": {"this_property": ["Drawing of randomly displaced supercells: 1 s on 4 vCPUs (AMD EPYC).", "r²SCAN+rVV10 single point, 54 runs: from 5 s (24 atoms, 18 k-points) to 32 s (32 atoms, 24 k-points) on 16 vCPUs, summing to 10 min.", "r²SCAN+rVV10 single point, 58 runs: from 9 s (16 atoms, 2×2×2 k-mesh) to 31 s (20 atoms, 12 k-points) on 4 vCPUs (Intel Xeon), summing to 19 min.", "r²SCAN DFPT permittivity and Born charges with their ground state (4 atoms, 320 k-points, 800-point k-mesh for the density and further k-points of its own for the field's response): 60 s on 4 vCPUs (Intel Xeon).", "phono3py and FourPhonon, phonon Boltzmann transport with three-phonon scattering and randomly sampled four-phonon processes, after a fit of force constants to given forces (4 atoms, 3,971 three-phonon q-points): 5.7 min on 16 vCPUs (Intel Xeon).", "Together these used 5.6 vCPU-hours."]}}